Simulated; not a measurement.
{"formula": "SnAs2O7", "space_group": "P2_1/c", "property": "refractive index and optical absorption", "method": {"name": "r²SCAN by independent particles, moved to HSE06's gap, without excitons, local fields, phonons or spin–orbit coupling", "program": "dft", "known_error": "In our tests on 54 crystals with direct gaps over 1.2 eV, it missed the refractive index measured below the gap by 3% on average, while Abbe numbers were about a quarter too high, and absorption near the edge was often only half the measured."}, "notes": ["The remaining notes are on the crystal's structure and ground state.", "The gap in r²SCAN is typically 20 to 30% too narrow, by our tests."], "caution": "The crystal's structure or ground state is in some doubt; see the notes after the results.", "structure": {"cell": {"a": 5.163, "b": 13.093, "c": 9.683, "beta": 121.03}, "sites": [["Sn", "4e", 0.1447, 0.154, 0.3453], ["As", "4e", 0.262, 0.6868, 0.5647], ["As", "4e", 0.3745, 0.0159, 0.6918], ["O", "4e", 0.0497, 0.1801, 0.1166], ["O", "4e", 0.1415, 0.5303, 0.2484], ["O", "4e", 0.2009, 0.7468, 0.1926], ["O", "4e", 0.22, 0.1165, 0.5692], ["O", "4e", 0.3122, 0.5598, 0.6318], ["O", "4e", 0.4191, 0.2192, 0.9292], ["O", "4e", 0.4848, 0.5731, 0.1101]], "relaxed_in": "r²SCAN", "starting_structure": "a guess, made by putting other elements into another crystal's structure, and relaxing or resizing it with learned potentials"}, "values": {"refractive_index_at_long_wavelengths": 1.73, "electronic_permittivity": 3.0, "refractive_index_at_589_nm": 1.76, "refractive_index_at_589_nm_by_polarisation": {"along b": 1.75, "nearly perpendicular to the ab plane": 1.76, "at 4° from a": 1.77}, "birefringence_at_long_wavelengths": 0.018, "birefringence_at_589_nm": 0.019, "abbe_number": 44, "onset_of_direct_absorption_at_1_per_μm_eV": 5.14, "onset_above_band_gap_eV": 0.36, "onset_of_direct_absorption_at_10_per_μm_eV": 5.84, "direct_absorption_at_589_nm_per_μm": 0, "efficiency_of_an_ideal_solar_cell_0.5_μm_thick_by_direct_absorption_percent": 0.0}, "ground_state": {"method": "r²SCAN", "program": "dft", "energy_above_hull_meV_per_atom": 0, "magnetic_order": "none"}, "notes_on_the_results": {"notes": ["Every transition is moved up by 1.20 eV, which makes the least direct gap 4.79 eV, as in HSE06. That is also its band gap.", "The transition across r²SCAN's least direct gap, at Γ, is forbidden or nearly so: its Kane energy 2|p|²/m is under 0.01 eV. The first transition at that point whose mean Kane energy is 1 eV or more lies 0.31 eV higher.", "Direct absorption that is under 1 per μm, but can still matter in a thick piece, begins at the least direct gap of 4.79 eV.", "Some polarisation reaches 1 per μm at 5.10 eV, and at 5.42 eV all of them do, a spread of 0.31 eV. The first polarisation lies along b and the last at 50° from a, 90° apart.", "Up to 12 eV, the mean ε₂, smoothed by 0.1 eV, has a peak of 2.2 at 8.1 eV.", "The onsets share the error of HSE06's gap. In our tests on crystals other than halides to which it gave 4 to 6 eV, HSE06 missed 14 measured band gaps by 0.4 eV on average, nearly always too narrow, and 28 edges of absorption by as much, either way.", "The remaining notes are on the crystal's structure and ground state.", "Learned potentials relaxed some other structures of this formula and put them higher, and DFT didn't calculate them, so one may still be lower."]}, "run_times": {"this_property": ["HSE06 single point with band energies (40 atoms, 12 k-points, bands at 6 k-points): 49 s on 16 vCPUs (AMD EPYC).", "r²SCAN single point with independent-particle optics (40 atoms, 36 k-points, 18-point k-mesh for the optics, 292 bands, k·p interpolation between the k-points): 57 s on 16 vCPUs (AMD EPYC).", "r²SCAN single point with independent-particle optics (40 atoms, 36 k-points, 1 k-point for the optics, 69 empty bands): 27 s on 16 vCPUs (AMD EPYC).", "Together these used 35 vCPU-minutes."]}}